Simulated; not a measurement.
{"formula": "AlH5C6OCl2", "space_group": "P-1", "property": "band gap", "method": {"name": "HSE06, without phonons or spin–orbit coupling, but for the values that name the coupling", "program": "dft", "known_error": "In our tests on crystals of molecules or rare-gas atoms, HSE06's gap was 2 to 4.6 eV narrower than our G₀W₀'s and 3.8 narrower than one measured band gap, though 0.3 above one edge of absorption."}, "notes": ["HSE06's band edges were sought on its k-mesh, at points where the ground state's bands lie at or near their edges, and where its own levels pointed to a narrower gap. So a place that symmetry doesn't fix is usually taken from those bands, and is only rough.", "Coordinates of k are in the reciprocal axes of the conventional cell."], "values": {"band_gap_eV": 4.71, "gap_type": "indirect", "valence_top_at": "zone-boundary point k = (0, 0.5, −0.5)", "conduction_bottom_at": "zone-boundary point k = (0, 0.5, 0)", "least_direct_gap_eV": 4.77, "least_direct_gap_at": "near k = (0, 0.33, −0.2)", "band_gap_with_spin_orbit_eV": 4.71}, "structure": {"cell": {"a": 7.238, "b": 7.849, "c": 8.419, "alpha": 117.23, "beta": 111.87, "gamma": 94.24}, "sites": [["Al", "2i", 0.049, 0.3978, 0.1004], ["H", "2i", 0.0288, 1.0034, 0.2121], ["H", "2i", 0.1962, 0.3241, 0.5373], ["H", "2i", 0.3322, 0.7022, 0.5035], ["H", "2i", 0.4257, 0.3349, 0.8484], ["H", "2i", 0.4898, 0.022, 0.83], ["C", "2i", 0.1327, 0.0084, 0.3471], ["C", "2i", 0.1722, 0.8363, 0.3409], ["C", "2i", 0.2258, 0.1885, 0.531], ["C", "2i", 0.2999, 0.8381, 0.5119], ["C", "2i", 0.354, 0.1942, 0.705], ["C", "2i", 0.3899, 0.0189, 0.6951], ["O", "2i", 0.0802, 0.6545, 0.1557], ["Cl", "2i", 0.1563, 0.6875, 0.8097], ["Cl", "2i", 0.327, 0.3211, 0.1741]], "relaxed_in": "r²SCAN+rVV10", "starting_structure": "a measured one from the Crystallography Open Database"}, "ground_state": {"method": "r²SCAN+rVV10", "program": "dft", "energy_above_hull_meV_per_atom": 161, "band_gap_eV": 3.94, "magnetic_order": "none"}, "notes_on_the_results": {"notes": ["Spin–orbit coupling doesn't change the gap in r²SCAN on this structure, and so is taken not to change HSE06's."]}, "run_times": {"this_property": ["HSE06 single point with band energies (30 atoms, 3×3×3 k-mesh, bands at 8 k-points): 23 s on 16 vCPUs (AMD EPYC).", "r²SCAN single point, 2 runs (30 atoms): 8 s (36 k-points) and 11 s (120 k-points) on 16 vCPUs (AMD EPYC).", "r²SCAN single point with band energies, 2 runs (30 atoms, 36 k-points): 10 s (bands at 125 k-points) and 14 s (bands at 68 k-points) on 16 vCPUs (AMD EPYC).", "r²SCAN+SOC single point with band energies (30 atoms, 36 k-points, with a search for the band edges over many further k-points): 20 s on 16 vCPUs (AMD EPYC).", "Together these used 23 vCPU-minutes.", "Of these, the runs added for a study of the band edges with spin–orbit coupling (methods run: r²SCAN, r²SCAN+SOC) used 17 vCPU-minutes.", "A calculation may also rest on runs that weren't added for it."]}}